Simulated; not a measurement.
{"material": "amorphous SiO₂/largely crystalline HfO₂ with an oxide layer of 50% Mo and 50% Pr", "family": "dipole layers between amorphous silica and largely crystalline hafnia", "design": {"dopant": "Pr", "codopant": "Mo", "share": 50}, "added_cations_1e14_per_cm2": {"Mo": 3.63, "Pr": 3.63}, "method": "Learned potentials made this structure. NEP89 quenched the two films, and PET-MAD relaxed them, and then, with every mass set to 25 u, melted the middle of the stack at 5000 K, held it at 3200 K for 4.5 ps, cooled it to 1400 K in 9 ps and then to 100 K, and relaxed it. r²SCAN in our DFT code at 500 eV (PAW, Γ point, dipole correction) then relaxed it for up to 12 steps, towards 0.12 eV/Å. Atoms tagged 0 stayed where the potentials put them, and those tagged 2 moved as one body. The undoped stacks' and crystalline oxides' values were calculated beforehand in our DFT code, with the same PAW files. A threshold shift is the vacuum step of a blank, which is the same stack with a layer of HfO₂, less this stack's. The learned potential is poor for open 4f shells, so it melted La in place of Pr, and only the DFT relaxation tells the two apart. There Pr is trivalent, with its 4f electrons held in the core, so their levels are left out of the gap.", "check_against_measurements": "This method missed its check: for six elements, differences between mean shifts were 0.32 V off, where 0.25 was allowed and predicting no change gives 0.44. That supports a large change's direction, and not its size. The other quantities are unchecked. No measured shift was compared for Mo. No measured shift was compared for Pr.", "limits": "There is no silicon channel, gate metal or fixed charge, and the layer was put at the interface by hand. The potentials have no explicit long-range electrostatics. PET-MAD's energies favour large dipoles more than r²SCAN's do, so it probably exaggerates differences between layers. The slab's free faces can set its gap. The melt's height is fixed by an assumed volume for each oxide, which the added thickness mostly repeats.", "note": "This is one small glass. Its step scatters from glass to glass by 0.6 to 1.2 V, depending on the layer, so only the mean of many is a prediction. A state's shares are as our DFT code divides it among the atoms, and another division would give other shares.", "caution": "Some of these results are doubtful; see the notes after them.", "zero_of_the_shifts": "The blank only adds HfO₂ to HfO₂, which should shift nothing, yet its vacuum step lies 0.26 ± 0.05 V from that of the stack with no layer, for an unknown cause. So the zero of these shifts is unsure by about that much, and those from the blank were mostly more negative than the measured ones.", "threshold_shift_of_all_cells_V": {"mean": -0.447, "standard_error": 0.077, "cells": 127, "mean_from_the_stack_with_no_layer": -0.185}, "r2SCAN": {"vacuum_step_hafnia_less_silica_eV": -1.406, "slab_gap_eV": 2.041, "highest_filled_state_shares": {"Si": 0.07, "O": 0.93, "Hf": 0.0, "Mo": 0.0, "Pr": 0.0}, "lowest_empty_state_shares": {"Si": 0.01, "O": 0.39, "Hf": 0.04, "Mo": 0.57, "Pr": 0.0}, "threshold_shift_V": -0.21, "largest_force_left_eV_per_angstrom": 0.1, "dopants": {"Mo": {"effective_coordination_number": 3.81, "oxygen_bond_angstrom": 1.77, "share_of_its_oxygens_on_Si": 0.19, "share_of_its_oxygens_on_Hf": 0.38}, "Pr": {"effective_coordination_number": 5.46, "oxygen_bond_angstrom": 2.386, "share_of_its_oxygens_on_Si": 0.48, "share_of_its_oxygens_on_Hf": 0.3}}, "Si_O_Si_bridges": 43, "oxygens_on_one_Si": 10, "O_O_bonds": 0}, "structure_from_the_learned_potentials": {"cell_angstrom": [10.5, 10.5, 30.0], "elements": "Si O Si O O O O O O Si O O O O Si Si O Si O Si O O O O Si O Si Si O O Si O O Si Si Si O O O Si O Si O O O Si Si Si Si O O O O O O O O O O O Si Si O O Si O O Si O O O O Hf O O O O O O O O O O O Hf Hf Hf O Hf O O O O O Hf Hf O O Hf O Hf O O O Hf O O O O Hf Hf O O Hf O O O O Hf Hf O O Hf Hf O O Hf O O Hf O O O Hf Hf O O O Hf O Hf O Hf O O O Mo Pr O O O O Pr Mo O O O O O O Mo O Pr Pr O Mo O O O O", "tags": "11101010110010101110000110000110000010011010110111100110111000100001110011112122211211121222111221212222121122212221211121121112211112211221222211111111111111111111111111", "positions_angstrom": [[7.261, 8.649, 10.617], [10.103, 1.162, 10.074], [3.81, 9.023, 11.755], [9.895, 1.526, 6.121], [4.388, 9.96, 17.193], [2.95, 8.216, 5.399], [3.39, 2.511, 12.615], [3.954, 6.67, 8.824], [7.292, 3.63, 11.868], [0.953, 9.556, 13.045], [7.539, 0.433, 5.352], [5.524, 9.154, 5.324], [2.21, 4.508, 11.497], [8.316, 4.594, 7.764], [10.103, 7.848, 11.02], [4.426, 3.384, 8.647], [6.998, 8.877, 12.177], [6.9, 5.417, 8.328], [1.957, 2.161, 10.437], [0.412, 2.685, 6.664], [1.203, 8.597, 7.31], [1.874, 0.763, 8.288], [1.94, 2.366, 6.248], [6.552, 6.691, 7.56], [6.689, 5.081, 11.52], [10.326, 4.081, 6.099], [7.068, 9.426, 5.794], [8.041, 10.284, 8.394], [0.317, 2.795, 8.293], [6.011, 8.072, 9.798], [3.02, 3.114, 11.166], [9.375, 7.399, 7.344], [2.1, 6.208, 6.893], [9.219, 7.242, 5.727], [4.06, 9.236, 6.053], [2.875, 1.327, 7.098], [0.715, 0.567, 13.592], [3.12, 4.274, 8.318], [8.546, 5.795, 5.402], [6.255, 9.922, 13.119], [6.856, 6.333, 12.594], [1.636, 7.568, 6.12], [8.546, 7.678, 10.588], [5.764, 4.244, 8.293], [7.177, 5.364, 10.002], [5.224, 6.402, 12.944], [8.265, 1.59, 6.229], [4.578, 8.151, 9.006], [0.894, 5.229, 10.796], [4.387, 3.084, 10.256], [7.604, 10.119, 9.929], [0.289, 7.352, 5.194], [3.415, 0.221, 6.054], [10.213, 4.167, 10.752], [3.731, 8.996, 10.147], [9.588, 9.929, 8.058], [7.015, 0.804, 13.172], [4.778, 10.182, 12.406], [0.341, 6.532, 11.613], [7.849, 1.303, 7.808], [10.303, 8.498, 8.108], [2.657, 5.803, 8.368], [1.406, 5.815, 9.38], [7.112, 9.356, 7.426], [8.732, 4.411, 6.22], [4.313, 8.902, 7.605], [8.168, 8.371, 5.193], [0.926, 1.611, 9.32], [2.335, 9.324, 12.29], [0.28, 8.252, 9.624], [4.19, 2.051, 7.744], [7.878, 3.098, 5.728], [4.233, 9.888, 19.407], [2.471, 4.946, 14.582], [2.39, 8.986, 19.239], [7.623, 8.5, 20.96], [0.598, 4.239, 24.806], [2.352, 6.141, 19.228], [4.099, 4.24, 24.806], [0.599, 9.488, 24.807], [9.351, 1.83, 22.797], [3.936, 0.722, 20.994], [7.724, 3.127, 20.428], [7.599, 9.487, 24.806], [7.609, 9.926, 19.46], [1.764, 2.447, 17.402], [5.901, 7.344, 20.705], [4.1, 9.488, 24.807], [2.392, 7.499, 20.73], [5.85, 9.805, 22.987], [5.848, 1.832, 22.797], [9.35, 9.805, 22.986], [7.626, 0.667, 21.153], [9.56, 5.931, 19.08], [0.752, 4.946, 19.444], [2.348, 8.338, 24.378], [4.096, 7.048, 24.744], [0.61, 5.94, 21.183], [9.35, 3.088, 24.379], [5.552, 3.482, 18.995], [4.1, 5.673, 23.276], [7.601, 4.239, 24.807], [7.602, 7.046, 24.747], [4.101, 1.798, 24.754], [9.301, 7.302, 20.662], [2.349, 4.557, 22.988], [10.295, 6.583, 16.011], [10.125, 4.196, 14.491], [9.35, 4.552, 22.984], [5.85, 3.088, 24.38], [9.35, 8.337, 24.378], [4.165, 8.513, 20.954], [0.599, 7.046, 24.751], [4.101, 0.426, 23.281], [2.344, 7.084, 22.793], [4.095, 5.971, 21.162], [0.6, 1.797, 24.753], [0.6, 1.534, 15.986], [4.095, 4.826, 19.451], [0.519, 9.88, 19.396], [2.351, 1.835, 22.799], [4.015, 3.276, 20.934], [9.307, 1.957, 20.732], [2.349, 3.09, 24.382], [0.418, 3.217, 20.478], [0.669, 0.682, 21.104], [2.345, 2.107, 20.659], [5.851, 4.556, 22.989], [5.85, 7.081, 22.795], [5.824, 2.203, 20.583], [5.901, 8.76, 19.181], [2.962, 2.927, 15.988], [2.419, 3.58, 18.993], [7.601, 0.423, 23.28], [0.599, 5.675, 23.277], [9.367, 0.796, 19.13], [5.648, 6.128, 19.116], [7.6, 1.796, 24.749], [0.601, 0.425, 23.28], [0.564, 8.454, 20.888], [7.602, 5.672, 23.278], [9.353, 7.081, 22.795], [5.849, 8.338, 24.377], [2.351, 9.809, 22.99], [10.246, 9.004, 12.138], [5.98, 9.282, 14.628], [5.863, 10.24, 16.247], [1.45, 2.804, 13.949], [4.814, 6.295, 14.508], [9.298, 8.743, 19.142], [2.09, 1.044, 18.853], [5.05, 5.008, 12.016], [7.448, 4.792, 18.788], [0.172, 10.21, 15.596], [9.027, 10.092, 15.322], [0.356, 4.025, 17.427], [7.603, 5.984, 21.071], [5.329, 3.822, 15.132], [7.26, 10.021, 17.275], [0.962, 8.852, 14.548], [9.857, 4.958, 16.06], [3.899, 5.256, 17.199], [8.65, 2.93, 9.906], [5.678, 2.536, 13.235], [4.372, 7.606, 12.315], [3.976, 4.878, 15.502], [5.798, 1.348, 15.673], [0.532, 9.681, 17.229], [5.864, 0.77, 19.238], [8.156, 4.818, 16.452]]}, "structure_after_r2SCAN": {"cell_angstrom": [10.5, 10.5, 30.0], "elements": "Si O Si O O O O O O Si O O O O Si Si O Si O Si O O O O Si O Si Si O O Si O O Si Si Si O O O Si O Si O O O Si Si Si Si O O O O O O O O O O O Si Si O O Si O O Si O O O O Hf O O O O O O O O O O O Hf Hf Hf O Hf O O O O O Hf Hf O O Hf O Hf O O O Hf O O O O Hf Hf O O Hf O O O O Hf Hf O O Hf Hf O O Hf O O Hf O O O Hf Hf O O O Hf O Hf O Hf O O O Mo Pr O O O O Pr Mo O O O O O O Mo O Pr Pr O Mo O O O O", "tags": "11101010110010101110000110000110000010011010110111100110111000100001110011112122211211121222111221212222121122212221211121121112211112211221222211111111111111111111111111", "positions_angstrom": [[7.217, 8.69, 10.628], [10.075, 1.176, 10.058], [3.717, 9.077, 11.699], [9.895, 1.526, 6.121], [4.088, 10.217, 17.012], [2.95, 8.216, 5.399], [3.314, 2.579, 12.628], [3.954, 6.67, 8.824], [7.253, 3.678, 11.814], [0.871, 9.708, 12.998], [7.539, 0.433, 5.352], [5.524, 9.154, 5.324], [2.179, 4.536, 11.466], [8.316, 4.594, 7.764], [10.062, 7.896, 11.025], [4.426, 3.384, 8.647], [6.931, 8.942, 12.183], [6.889, 5.432, 8.301], [1.929, 2.169, 10.435], [0.412, 2.685, 6.664], [1.203, 8.597, 7.31], [1.874, 0.763, 8.288], [1.94, 2.366, 6.248], [6.547, 6.686, 7.504], [6.663, 5.134, 11.475], [10.326, 4.081, 6.099], [7.068, 9.426, 5.794], [8.041, 10.284, 8.394], [0.317, 2.795, 8.293], [5.962, 8.107, 9.81], [2.984, 3.131, 11.153], [9.375, 7.399, 7.344], [2.1, 6.208, 6.893], [9.219, 7.242, 5.727], [4.06, 9.236, 6.053], [2.875, 1.327, 7.098], [0.635, 0.752, 13.44], [3.12, 4.274, 8.318], [8.546, 5.795, 5.402], [6.147, 10.041, 13.034], [6.812, 6.399, 12.537], [1.636, 7.568, 6.12], [8.502, 7.717, 10.605], [5.764, 4.244, 8.293], [7.167, 5.413, 9.965], [5.174, 6.482, 12.869], [8.265, 1.59, 6.229], [4.534, 8.168, 9.012], [0.868, 5.282, 10.784], [4.365, 3.084, 10.261], [7.578, 10.142, 9.92], [0.289, 7.352, 5.194], [3.415, 0.221, 6.054], [10.201, 4.206, 10.777], [3.622, 9.02, 10.092], [9.588, 9.929, 8.058], [6.9, 0.92, 13.056], [4.695, 10.253, 12.27], [0.313, 6.58, 11.607], [7.849, 1.303, 7.808], [10.303, 8.498, 8.108], [2.657, 5.803, 8.368], [1.392, 5.841, 9.364], [7.112, 9.356, 7.426], [8.732, 4.411, 6.22], [4.313, 8.902, 7.605], [8.168, 8.371, 5.193], [0.91, 1.606, 9.313], [2.266, 9.361, 12.309], [0.254, 8.261, 9.626], [4.19, 2.051, 7.744], [7.878, 3.098, 5.728], [3.855, 10.248, 19.244], [2.308, 5.198, 14.324], [2.017, 9.333, 19.077], [7.253, 8.873, 20.817], [0.215, 4.631, 24.641], [1.974, 6.496, 19.057], [3.716, 4.632, 24.641], [0.216, 9.881, 24.641], [8.968, 2.222, 22.632], [3.569, 1.098, 20.83], [7.378, 3.503, 20.204], [7.216, 9.88, 24.64], [7.244, 10.287, 19.321], [1.408, 2.774, 17.257], [5.523, 7.714, 20.538], [3.718, 9.88, 24.641], [2.022, 7.858, 20.558], [5.467, 10.198, 22.821], [5.465, 2.224, 22.632], [8.968, 10.197, 22.82], [7.242, 1.066, 20.99], [9.185, 6.28, 18.91], [0.377, 5.307, 19.274], [1.966, 8.73, 24.212], [3.713, 7.44, 24.579], [0.235, 6.304, 21.009], [8.967, 3.48, 24.214], [5.176, 3.839, 18.829], [3.717, 6.065, 23.111], [7.219, 4.631, 24.642], [7.219, 7.439, 24.582], [3.718, 2.19, 24.588], [8.929, 7.658, 20.493], [1.966, 4.949, 22.823], [9.858, 6.804, 15.766], [9.852, 4.346, 14.352], [8.968, 4.944, 22.819], [5.467, 3.48, 24.215], [8.968, 8.729, 24.212], [3.79, 8.894, 20.791], [0.217, 7.438, 24.585], [3.718, 0.818, 23.116], [1.961, 7.476, 22.628], [3.716, 6.355, 20.993], [0.218, 2.19, 24.587], [0.321, 1.852, 15.778], [3.73, 5.19, 19.277], [0.149, 10.236, 19.262], [1.968, 2.228, 22.633], [3.647, 3.655, 20.78], [8.944, 2.333, 20.567], [1.967, 3.482, 24.216], [0.054, 3.583, 20.31], [0.296, 1.059, 20.948], [1.989, 2.483, 20.503], [5.468, 4.948, 22.823], [5.468, 7.473, 22.629], [5.464, 2.572, 20.402], [5.536, 9.127, 19.032], [2.621, 3.237, 15.854], [2.057, 3.931, 18.825], [7.218, 0.815, 23.114], [0.216, 6.067, 23.112], [9.004, 1.153, 18.981], [5.266, 6.507, 18.939], [7.217, 2.189, 24.583], [0.218, 0.817, 23.115], [0.192, 8.816, 20.741], [7.219, 6.064, 23.112], [8.97, 7.473, 22.63], [5.467, 8.73, 24.211], [1.968, 10.201, 22.824], [10.188, 9.09, 12.099], [5.786, 9.436, 14.546], [5.594, 10.454, 16.107], [1.261, 3.036, 13.817], [4.742, 6.434, 14.422], [8.929, 9.096, 18.995], [1.751, 1.386, 18.701], [5.018, 5.062, 11.964], [7.066, 5.182, 18.625], [-0.084, 10.512, 15.449], [8.783, 10.4, 15.105], [-0.001, 4.336, 17.274], [7.221, 6.354, 20.888], [5.033, 3.96, 15.072], [6.987, 10.325, 17.149], [0.766, 9.103, 14.532], [9.488, 5.166, 15.873], [3.57, 5.561, 17.034], [8.64, 2.971, 9.885], [5.583, 2.693, 13.212], [4.311, 7.655, 12.208], [3.729, 5.091, 15.359], [5.537, 1.529, 15.44], [0.168, 10.048, 17.116], [5.489, 1.131, 19.066], [7.799, 4.981, 16.32]]}, "notes_on_the_results": {"known_limit": "Where our DFT code holds a lanthanide's 4f shell in the core, it uses pslibrary's PAW files with an added f projector. That projector was set by agreement with VASP, so a repeat in VASP isn't wholly independent. "}, "run_times": ["melt and quench of 2 cells with the learned potential PET-MAD, 64 runs (170 atoms): 4,188 to 8,327 s each on 4 vCPUs (AMD EPYC).", "r²SCAN relaxation in our DFT code, 128 runs (170 atoms): 178 to 1,289 s each on 16 vCPUs (AMD EPYC, Intel Xeon).", "HSE06 single point in our DFT code, 4 runs (170 atoms): 519 to 1,327 s each on 16 vCPUs (AMD EPYC, Intel Xeon)."]}